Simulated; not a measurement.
{"formula": "Na2UNpN4", "space_group": "P2/m", "property": "a calculation that gave no result", "of": {"calculation": "the phonons' Boltzmann equation", "settings": {"functional": "r2SCAN", "temperature": 300, "grain": 100}}, "method": {"name": "the phonons' Boltzmann equation, for the crystal as relaxed in r²SCAN", "program": "dft"}, "notes": ["The remaining notes are on the crystal's structure and ground state.", "A partly filled 5f shell has several states in r²SCAN, and a calculation can end in one that is up to 0.1 eV per atom above the lowest, with another gap and another ranking of the magnetic orders. In our tests against measurement, r²SCAN bound U₂N₃ too strongly, by 0.12 to 0.15 eV per atom, though it had UN's formation energy right.", "The ground state's moments on uranium and neptunium are the spins alone, without the orbital moments that spin–orbit coupling brings. The real moments on uranium and neptunium, and their order, may be quite different, or they may vanish.", "r²SCAN puts the filled 5f levels of uranium and neptunium too high and the empty ones too low, so the real gap may be much wider than r²SCAN's.", "With spin–orbit coupling a gap in r²SCAN is usually too narrow, so it needn't be nearer the real one than the gap without.", "r²SCAN can choose the wrong magnetic order, or give one to a crystal that really has none."], "structure": {"cell": {"a": 5.975, "b": 3.487, "c": 6.119, "beta": 110.55}, "sites": [["Na", "1a", 0, 0, 0], ["Na", "1f", 0, 0.5, 0.5], ["U", "1e", 0.5, 0.5, 0], ["Np", "1g", 0.5, 0, 0.5], ["N", "2m", 0.3136, 0, 0.7825], ["N", "2n", 0.3204, 0.5, 0.264]], "relaxed_in": "r²SCAN", "starting_structure": "a calculated one from the Alexandria database"}, "ground_state": {"method": "r²SCAN", "program": "dft", "energy_above_hull_meV_per_atom": 1, "magnetic_order": "antiferromagnetic"}, "notes_on_the_results": {"notes": ["The conductivity isn't settled, since in 1 of the first 2 pairs of displaced supercells the electrons settled with other magnetic moments than the crystal's at rest."]}, "run_times": {"this_calculation": ["Drawing of randomly displaced supercells: 2 s on 4 vCPUs (AMD EPYC).", "r²SCAN single point, with its SCF unconverged, 4 runs (spin-polarised): from 15 min (48 atoms, 36 k-points) to 36 min (80 atoms, 24 k-points) on 16 vCPUs (Intel Xeon), summing to 1.9 h.", "r²SCAN single point, 4 runs (spin-polarised): from 16 min (48 atoms, 36 k-points) to 2.4 h (80 atoms, 24 k-points) on 32 vCPUs, summing to 4.6 h.", "Together these used 178 vCPU-hours."]}}